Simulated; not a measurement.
{"material": "Mg₃La on GaN(0001)", "family": "contacts to nitride semiconductors", "design": {"semiconductor": "GaN", "face": "(0001)", "contact": "Mg3La"}, "name": "Mg₃La on GaN(0001)", "semiconductor": "GaN", "semiconductor_face": "(0001)", "contact": "Mg3La", "contact_structure": "relaxed from COD 1539226", "contact_space_group": "Fm-3m", "spin": "none, so any magnetic order is left out", "terminating_element": null, "segregated_element": null, "method": "Periodic cells of alternating semiconductor and contact, each with two interfaces and its own orientation of the contact, which takes the strain. The learned potential PET-MAD chose each cell's endings and arrangement. Our DFT code then relaxed all but the semiconductor's middle in r²SCAN (PAW, 480 eV). A barrier joins r²SCAN's Fermi level to the bulk's HSE06 band edges through the electrostatic potential in that middle, with spin–orbit coupling in the valence edge. It is the named face's, and the interface energy is the mean of that face's and the opposite one's. The interface energy is against the bulk semiconductor and the strained contact, whose strain energy is the learned potential's, at the chemical potentials given, which are in the middle of any range that is left free, and against the pure element for any added atoms. That with no reservoir has each cell at the potentials that favour it least, of those that the two crystals allow. A relaxation has settled once its forces are under 0.12 eV/Å and the next step promises under 0.03 eV, or once they are under 0.35 eV/Å and two steps have gained under 0.03 eV.", "check_against_measurements": {"summary": "This method failed its comparison with measurements on such contacts. Against published electron barriers of 13 contacts on GaN and AlN, it was 1.16 eV off (root mean square), though studies of n-type and p-type layers differ by more than that among themselves. Within one study, the difference between two contacts was 1.00 eV off, which is worse than the 0.42 eV of predicting none. AlGaN₂, BN, most compounds and interface energies are unchecked. That comparison came before the search was made to favour stoichiometric faces, and a rerun of most of its cases was still worse than predicting none. The calculated gaps of GaN and AlN are 3.15 and 5.61 eV, against a measured 3.43 (Liu et al., MRS Proceedings) and 6.02 (Physical Review B 82, 075208, 2010). So these values are this method's, and aren't known to be a real contact's.", "properties": {}}, "notes": ["on this polar face the barrier is rough, as the potential's slope in the semiconductor's middle is followed in a straight line to the face", "every interface is clean and at 0 K; the search lets the outer 3 to 4 Å of each crystal mix, which for a reactive metal can take up most or all of the contact, as that may be only 11 Å thick", "the search is short and can miss the lowest arrangement, and the barriers have no image lowering or band bending", "the k-mesh is shifted to leave out the zone's centre, so states at a band's very edge aren't sampled; a negative barrier means that the Fermi level lies in the band, and its size is rough", "VASP supplied the band edges' small steps from the k-mesh to the true extrema, and the spin–orbit shift", "in choosing the cells, any more or less N than a stoichiometric face has was priced at whichever end of the semiconductor's range of chemical potentials favours it least", "the search could add or remove outer atoms, so the element that meets the contact needn't be the one that usually ends this face"], "caution": "Some of these results are doubtful; see the notes after them.", "electron_barrier_eV": -0.17, "hole_barrier_eV": 3.33, "hse06_band_gap_eV": 3.15, "interface_energy_J_per_m2": -0.27, "interface_energy_with_no_reservoir_J_per_m2": 0.59, "values_are": "means over the cells", "cells_without_a_result": 0, "barrier_standard_error_eV": 0.27, "barrier_standard_error_is": "from the 0.27 eV by which such a contact's cells usually scatter", "chemical_potentials_against_the_elements_eV": {"Ga": -0.65, "N": -0.65, "Mg": -0.1, "La": -0.31}, "cells": [{"contact_face": "(111)", "contact_strains_percent": [4.1, 4.1], "area_angstrom2": 26.4, "formula": "Ga24La4Mg10N28", "electron_barrier_eV": -0.17, "hole_barrier_eV": 3.33, "interface_energy_J_per_m2": -0.27, "rough_electron_barrier_at_the_opposite_face_eV": 0.62, "depth_of_the_deepest_atom_whose_bonding_differs_from_the_bulks_angstrom": 5.2, "k_mesh": [6, 6, 1], "largest_force_eV_per_angstrom": 0.074, "relaxation_settled": true, "thickest_mixed_layer_angstrom": 3.0, "contact_atoms": 14, "contact_atoms_over_3.6_angstrom_from_the_semiconductors": 3, "structure_from_the_learned_potential": {"lattice_angstrom": [[0.0, 5.523, 0.0], [-4.783, -2.761, 0.0], [1.006, 1.494, 35.719]], "species": ["Mg", "N", "Mg", "Mg", "La", "Mg", "N", "N", "N", "Ga", "Ga", "Ga", "N", "N", "N", "Ga", "Ga", "Ga", "N", "N", "N", "Ga", "Ga", "Ga", "N", "N", "N", "Ga", "Ga", "Ga", "N", "N", "N", "Ga", "Ga", "Ga", "N", "N", "N", "Ga", "Ga", "Ga", "N", "N", "N", "Ga", "Ga", "Ga", "Ga", "Ga", "N", "N", "N", "Ga", "La", "N", "Mg", "N", "Mg", "N", "Mg", "La", "Mg", "Mg", "Mg", "La"], "cartesian_positions_angstrom": [[-1.875, 0.353, -16.023], [-1.232, 2.066, -14.974], [-3.127, 3.159, -14.988], [0.017, 3.446, -14.016], [-1.552, 0.903, -12.833], [-3.204, -1.843, -11.995], [-1.649, 2.753, -10.806], [-4.76, -2.698, -10.771], [-3.148, -0.055, -10.775], [-3.22, 1.778, -10.041], [-1.521, 4.604, -10.033], [-0.032, 1.903, -10.029], [-3.189, 1.831, -8.113], [-1.578, 4.601, -8.107], [-0.006, 1.855, -8.105], [-3.182, -0.004, -7.45], [-4.775, -2.755, -7.451], [-1.599, 2.763, -7.446], [-3.186, -0.002, -5.515], [0.003, 0.002, -5.516], [-1.596, 2.762, -5.513], [0.001, 1.842, -4.862], [-1.591, -0.919, -4.861], [-3.188, 1.84, -4.861], [0.0, 1.841, -2.917], [-1.594, -0.92, -2.917], [-3.188, 1.841, -2.917], [-3.188, 0.0, -2.277], [0.0, 0.0, -2.277], [-1.594, 2.761, -2.277], [-3.188, 0.0, -0.32], [0.0, 0.0, -0.32], [-1.594, 2.761, -0.32], [0.0, 1.841, 0.32], [-1.594, -0.92, 0.32], [-3.188, 1.841, 0.32], [0.0, 1.841, 2.277], [-1.594, -0.92, 2.277], [-3.188, 1.841, 2.277], [-3.188, 0.0, 2.917], [0.0, 0.0, 2.917], [-1.594, 2.761, 2.917], [-3.196, -0.001, 4.899], [0.013, 0.027, 4.881], [-1.606, 2.732, 4.868], [-0.002, 1.869, 5.535], [-1.587, -0.926, 5.541], [-3.207, 1.824, 5.516], [-1.811, 3.265, 7.658], [-0.385, -0.047, 7.772], [-3.332, 1.96, 7.576], [-0.196, 1.947, 7.615], [-1.755, -0.769, 9.022], [-3.506, 0.215, 8.597], [-1.161, 1.807, 10.423], [-3.972, 0.377, 10.485], [-2.405, -0.862, 10.987], [-1.079, 0.186, 12.24], [-4.138, 1.819, 12.01], [-2.375, 2.97, 12.166], [-1.114, 1.79, 13.44], [-2.332, 4.458, 13.972], [-4.01, 1.532, 15.384], [-0.897, 1.715, 16.506], [-2.548, 4.499, 17.48], [-4.162, 1.679, 18.708]]}, "structure_relaxed_in_r2scan": {"lattice_angstrom": [[0.0, 5.523, 0.0], [-4.783, -2.761, 0.0], [1.018, 1.386, 35.928]], "species": ["Mg", "N", "Mg", "Mg", "La", "Mg", "N", "N", "N", "Ga", "Ga", "Ga", "N", "N", "N", "Ga", "Ga", "Ga", "N", "N", "N", "Ga", "Ga", "Ga", "N", "N", "N", "Ga", "Ga", "Ga", "N", "N", "N", "Ga", "Ga", "Ga", "N", "N", "N", "Ga", "Ga", "Ga", "N", "N", "N", "Ga", "Ga", "Ga", "Ga", "Ga", "N", "N", "N", "Ga", "La", "N", "Mg", "N", "Mg", "N", "Mg", "La", "Mg", "Mg", "Mg", "La"], "cartesian_positions_angstrom": [[-1.867, 0.344, -16.118], [-1.268, 2.028, -15.035], [-3.12, 3.15, -15.078], [-0.074, 3.466, -14.107], [-1.562, 0.908, -12.923], [-3.184, -1.845, -12.036], [-1.652, 2.746, -10.751], [-4.752, -2.7, -10.742], [-3.146, -0.057, -10.742], [-3.213, 1.776, -10.048], [-1.522, 4.605, -10.048], [-0.032, 1.892, -10.041], [-3.191, 1.829, -8.089], [-1.578, 4.598, -8.09], [-0.002, 1.85, -8.085], [-3.181, -0.008, -7.462], [-4.776, -2.759, -7.462], [-1.597, 2.759, -7.461], [-3.185, -0.003, -5.504], [0.003, 0.0, -5.504], [-1.595, 2.76, -5.503], [0.002, 1.84, -4.874], [-1.591, -0.922, -4.873], [-3.187, 1.839, -4.873], [0.0, 1.841, -2.917], [-1.594, -0.92, -2.917], [-3.188, 1.841, -2.917], [-3.188, 0.0, -2.277], [0.0, 0.0, -2.277], [-1.594, 2.761, -2.277], [-3.188, 0.0, -0.32], [0.0, 0.0, -0.32], [-1.594, 2.761, -0.32], [0.0, 1.841, 0.32], [-1.594, -0.92, 0.32], [-3.188, 1.841, 0.32], [0.0, 1.841, 2.277], [-1.594, -0.92, 2.277], [-3.188, 1.841, 2.277], [-3.188, 0.0, 2.917], [0.0, 0.0, 2.917], [-1.594, 2.761, 2.917], [-3.196, 0.006, 4.896], [0.001, 0.026, 4.881], [-1.608, 2.721, 4.84], [-0.005, 1.877, 5.543], [-1.594, -0.94, 5.536], [-3.212, 1.836, 5.53], [-1.775, 3.308, 7.672], [-0.298, 0.064, 7.886], [-3.322, 2.028, 7.553], [-0.172, 2.008, 7.59], [-1.724, -0.702, 8.971], [-3.466, 0.293, 8.612], [-1.113, 1.878, 10.544], [-3.91, 0.478, 10.454], [-2.362, -0.78, 11.014], [-1.042, 0.248, 12.229], [-4.095, 1.874, 12.068], [-2.346, 3.036, 12.148], [-1.077, 1.77, 13.552], [-2.274, 4.449, 14.038], [-3.942, 1.534, 15.455], [-0.863, 1.611, 16.601], [-2.543, 4.368, 17.523], [-4.156, 1.554, 18.8]]}}], "notes_on_the_results": {"notes": ["in cell 1 one or more of the contact's atoms have at least four N neighbours, as in their nitride, which the mixed layer's thickness can miss; the barrier is that of this reacted interface", "in cell 1 the two interfaces together hold much more N than the semiconductor's formula gives, as the search could add and remove atoms; a real contact with less N to draw on could have another barrier", "at electron barriers under 0.29 eV the Fermi level is inside r²SCAN's own conduction band, whose electrons may hold the barrier up", "in its cell the two crystals have mixed, so the interface isn't abrupt: the barrier there is that of the mixed layer found, and not of the contact's own crystal and face, and the interface energy includes the heat of that reaction, as far as this thin cell and short search let it go", "the search could add or remove atoms at the chemical potentials given, as if from a reservoir, and the interface energy includes what that gained; had the two crystals been their only source, with pure elements left over, the same cells would give 0.59 J/m², or less if those elements reacted in turn"]}, "run_times": ["structure search with the learned potential PET-MAD (66 atoms): 397 s on 16 vCPUs (AMD EPYC).", "r²SCAN relaxation in our DFT code (66 atoms): 111 s on 16 vCPUs (AMD EPYC).", "r²SCAN single point in our DFT code (66 atoms): 122 s on 16 vCPUs (AMD EPYC)."]}